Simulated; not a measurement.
{"formula": "TaFeCoGa", "space_group": "F-43m", "property": "altermagnetism and spin splitting", "method": {"name": "r²SCAN", "program": "dft", "known_error": "Its classing of a given order agreed with a second analysis for all 137 antiferromagnets in our tests, so it is as sure as the calculated order and structure."}, "notes": ["The values leave out spin–orbit coupling.", "The remaining notes are on the crystal's structure and ground state.", "r²SCAN puts the magnetic metals Cr, Fe and Co too low in energy beside many of their compounds, so one that has been made can seem unstable, most of all where that element is among its competing phases.", "r²SCAN can give a metal moments that are too large, or that the real one lacks, and can choose the wrong order."], "caution": "The crystal's structure or ground state is in some doubt; see the notes after the results.", "values": {"is_altermagnet": false, "largest_spin_moment_within_a_sphere_μB": 1.56}, "structure": {"cell": {"a": 5.929}, "sites": [["Ta", "4a", 0, 0, 0], ["Fe", "4c", 0.25, 0.25, 0.25], ["Co", "4d", 0.75, 0.75, 0.75], ["Ga", "4b", 0.5, 0.5, 0.5]], "relaxed_in": "r²SCAN", "starting_structure": "a calculated one from the Open Quantum Materials Database"}, "ground_state": {"method": "r²SCAN", "program": "dft", "energy_above_hull_meV_per_atom": 30, "magnetic_order": "antiferromagnetic"}, "notes_on_the_results": {"notes": ["In the calculated order, spins are opposed in 1/3 of the Co–Fe pairs at 2.96 Å and in 2/3 of the Co–Co pairs at 4.19 Å. The real crystal's pattern can be another.", "It isn't an altermagnet, since a translation takes one spin's atoms to the other's, which makes the two spins' bands the same at every k-point. None of the orders that were searched is one.", "The remaining notes are on the crystal's structure and ground state.", "In its magnetic order, a distortion strains the crystal by up to 2.6%, which is averaged out in the structure that is given."]}}